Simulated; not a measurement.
{"formula": "SrSn2GeBr8", "space_group": "P2/m", "property": "orbital make-up of the electronic states", "method": {"name": "r²SCAN+rVV10, with Löwdin's projections of the states", "program": "our DFT code", "known_error": "In our tests on 61 crystals, our DFT code and VASP agreed within 0.05 eV on a centre and 1 point on a share nine times in ten, but another choice of orbitals often changes a share by 10 to 60% of itself, and typically moves a centre by 0.1 eV, or by 0.3 for an early metal's d and 0.7 for a metal's p."}, "notes": ["Our DFT code projects the states on free atoms' orbitals, made orthogonal by Löwdin's method, and our own script averages over energy, so counts and shares are approximate.", "A shell's centre is the mean energy of the middle 80% of its filled states, over all its element's atoms, and its marks are the means around their 10% and 90% points. Its count includes its share of the bonds, so a formally empty shell has one too.", "Energies are from the valence-band top, and states are counted down to −17 eV. A shell may have gaps between its marks, so its centre is a mean and needn't be a level. Weight in a distant band can pull a mark far out, and the centre too.", "The shares of the highest filled and the lowest empty state are means over any states that are degenerate with them. Those within 0.3 eV can differ, since a flatter band nearby can outweigh that state.", "The rest of the states lies in shells that aren't named, such as most elements' outer s, or in no orbital, as between the atoms. Most metals' empty p shells aren't projected on, so their neighbours' counts and shares take in part of that weight.", "The empty d shell of Sr is projected on for the shares, and not for the counts.", "The d shell of Sr is wide enough to take in part of the neighbours' states, so its weight in the filled states can be too high.", "These states are calculated without spin–orbit coupling, which would split Br 4p and Sn 5p.", "The remaining notes are on the crystal's structure and ground state.", "The gap of a halide in r²SCAN+rVV10 is typically 25 to 35% too narrow, by our tests."], "values": {"filled_shells": {"Sn 5s": {"electrons_per_atom": 2.0, "centre_eV": -5.46, "lower_mark_eV": -7.8, "upper_mark_eV": -0.8}, "Sn 5p": {"electrons_per_atom": 1.4, "centre_eV": null, "lower_mark_eV": null, "upper_mark_eV": -2.8}, "Ge 4s": {"electrons_per_atom": 1.9, "centre_eV": -6.84, "lower_mark_eV": -9.5, "upper_mark_eV": -1.1}, "Ge 4p": {"electrons_per_atom": 1.6, "centre_eV": null, "lower_mark_eV": null, "upper_mark_eV": -2.6}, "Br 4p": {"electrons_per_atom": 5.4, "centre_eV": -2.77, "lower_mark_eV": -4.5, "upper_mark_eV": -1.5}}, "shares_within_0.3_eV_of_the_valence_band_top_percent": {"Br 4p": 63, "Sn 5s": 20, "Ge 4s": 12, "Sr 4d": 1, "Sn 5p": 1, "Ge 4p": 1, "the rest": 1}, "shares_within_0.3_eV_of_the_conduction_band_bottom_percent": {"Sn 5p": 44, "Ge 4p": 32, "Br 4p": 10, "Sr 4d": 1, "Sn 5s": 1, "the rest": 12}, "shares_of_the_highest_filled_state_percent": {"Br 4p": 65, "Sn 5s": 21, "Ge 4s": 13, "Sn 5p": 1, "the rest": 1}, "shares_of_the_lowest_empty_state_percent": {"Sn 5p": 58, "Ge 4p": 21, "Br 4p": 4, "Sr 4d": 1, "the rest": 14}}, "structure": {"cell": {"a": 6.656, "b": 8.673, "c": 7.002, "beta": 90.33}, "sites": [["Sr", "1a", 0, 0, 0], ["Sn", "2l", 0.5, 0.2596, 0.5], ["Ge", "1b", 0, 0.5, 0], ["Br", "2m", 0.2526, 0, 0.6421], ["Br", "2n", 0.2351, 0.5, 0.6673], ["Br", "4o", 0.2474, 0.2683, 0.1495]], "relaxed_in": "r²SCAN+rVV10", "starting_structure": "a calculated one from the Alexandria database"}, "ground_state": {"method": "r²SCAN+rVV10", "program": "our DFT code", "energy_above_hull_meV_per_atom": 57, "magnetic_order": "none"}, "notes_on_the_results": {"notes": ["Part of Sn 5p lies far down, among the s bands, which pull its lower mark down to −14.9 eV, and can pull its centre too, which comes out at −4.87 eV, so neither is given as a value.", "Part of Ge 4p lies far down, among the s bands, which pull its lower mark down to −14.4 eV, and can pull its centre too, which comes out at −4.92 eV, so neither is given as a value."]}, "run_times": {"this_property": ["Our DFT code, r²SCAN+rVV10 single point with density of states, 2 runs (12 atoms, 48 k-points, 504-point k-mesh for the density of states): 40 to 43 s each on 16 vCPUs (Intel Xeon).", "Of these, the runs added for the analysis of the shells (methods run: r²SCAN+rVV10) used 11 vCPU-minutes.", "Of these, the runs added for the analysis of the band edges (methods run: r²SCAN+rVV10) used 11 vCPU-minutes.", "A calculation may also rest on runs that weren't added for it."]}}